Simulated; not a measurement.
{"formula": "BaSn2O3", "space_group": "C2/c", "property": "Bader charges", "method": {"name": "r²SCAN, with Bader's analysis of the density", "program": "our DFT code", "known_error": "In our tests on over 100 crystals, our DFT code's and VASP's mean charges of an element differed by 0.01 e in the median, and by about 0.3 e at most, in perchlorates, where our DFT code's match a calculation with all the electrons."}, "notes": ["A Bader charge is not an oxidation state: in a salt it's usually smaller, and in an alloy it also counts how the atoms share the space.", "Our own script averages the atoms' charges, and gives any maximum of the density on a bond between two like atoms of a non-metal or metalloid to those atoms.", "The values leave out spin–orbit coupling.", "The remaining notes are on the crystal's structure and ground state.", "The gap in r²SCAN is typically 20 to 30% too narrow, by our tests."], "values": {"mean_charges_e": {"Ba": 1.6, "Sn": 1.26, "O": -1.37}, "mean_basin_volumes_Å3": {"Ba": 26.0, "Sn": 25.3, "O": 16.3}}, "structure": {"cell": {"a": 5.69, "b": 10.822, "c": 8.15, "beta": 90.79}, "sites": [["Ba", "4e", 0, 0.0126, 0.25], ["Sn", "8f", 0.0063, 0.3238, 0.5065], ["O", "4e", 0, 0.6283, 0.25], ["O", "8f", 0.1341, 0.1419, 0.5191]], "relaxed_in": "r²SCAN", "starting_structure": "a calculated one from the Open Quantum Materials Database"}, "ground_state": {"method": "r²SCAN", "program": "our DFT code", "energy_above_hull_meV_per_atom": 83, "magnetic_order": "none"}, "notes_on_the_results": {"notes": ["The remaining notes are on the crystal's structure and ground state.", "The crystal's relaxation began in space group P-1 with 12 atoms in the primitive cell, and ended within 0.03 Å of the higher symmetry of space group C2/c."]}, "run_times": {"this_property": ["Our DFT code, r²SCAN single point with Bader charges (12 atoms, 168 k-points): 12 s on 16 vCPUs (AMD EPYC)."]}}